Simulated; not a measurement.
{"formula": "Zr5Pb3Se", "space_group": "P6_3/mcm", "property": "Bader charges", "method": {"name": "r²SCAN, with Bader's analysis of the density", "program": "our DFT code", "known_error": "In our tests on over 100 crystals, our DFT code's and VASP's mean charges of an element differed by 0.01 e in the median, and by about 0.3 e at most, in perchlorates, where our DFT code's match a calculation with all the electrons."}, "notes": ["Sites are numbered by element in the order of the structure's list, and are given only where an element's atoms differ by 0.05 e or more.", "A Bader charge is not an oxidation state: in a salt it's usually smaller, and in an alloy it also counts how the atoms share the space.", "Our own script averages the atoms' charges, and gives any maximum of the density on a bond between two like atoms of a non-metal or metalloid to those atoms.", "Electrons between the atoms, as in an electride, count as an atom's unless the density has a maximum there.", "The values leave out spin–orbit coupling."], "values": {"mean_charges_e": {"Zr": 1.19, "Pb": -1.54, "Se": -1.35}, "charges_of_unlike_sites_e": {"Zr1": 1.01, "Zr2": 1.31}, "mean_basin_volumes_Å3": {"Zr": 17.3, "Pb": 30.8, "Se": 22.5}}, "structure": {"cell": {"a": 8.714, "c": 6.119}, "sites": [["Zr", "4d", "1/3", "2/3", 0], ["Zr", "6g", 0.261, 0, 0.25], ["Pb", "6g", 0.605, 0, 0.25], ["Se", "2b", 0, 0, 0]], "relaxed_in": "r²SCAN", "starting_structure": "a calculated one from the Open Quantum Materials Database"}, "ground_state": {"method": "r²SCAN", "program": "our DFT code", "energy_above_hull_meV_per_atom": 0, "magnetic_order": "none"}, "run_times": {"this_property": ["Our DFT code, r²SCAN single point with Bader charges (18 atoms, 288 k-points): 17 s on 16 vCPUs (AMD EPYC)."]}}